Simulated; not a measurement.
{"formula": "Sr5Zn2Bi", "space_group": "I4/mcm", "property": "a calculation that gave no result", "of": {"calculation": "magnetocrystalline anisotropy", "settings": {"functional": "r2SCAN", "self-consistent": false}}, "method": {"name": "magnetocrystalline anisotropy, for the crystal as relaxed in r²SCAN", "program": "dft"}, "notes": ["The remaining notes are on the crystal's structure and ground state.", "r²SCAN can give a metal moments that are too large, or that the real one lacks, and can choose the wrong order."], "caution": "The crystal's structure or ground state is in some doubt; see the notes after the results.", "structure": {"cell": {"a": 8.464, "c": 16.22}, "sites": [["Sr", "4c", 0, 0, 0], ["Sr", "16l", 0.1715, 0.6715, 0.1434], ["Zn", "8h", 0.3919, 0.8919, 0], ["Bi", "4a", 0, 0, 0.25]], "relaxed_in": "r²SCAN", "starting_structure": "a calculated one from the Alexandria database"}, "ground_state": {"method": "r²SCAN", "program": "dft", "energy_above_hull_meV_per_atom": 24, "magnetic_order": "ferromagnetic", "kind_of_order_is_decided_in_this_method": false}, "notes_on_the_results": {"notes": ["The anisotropy is not settled, since the spins' response to spin–orbit coupling could not be solved.", "The remaining notes are on the crystal's structure and ground state.", "The magnetic order is undecided, since the lowest states are too close to rank with confidence."]}, "run_times": {"this_calculation": ["r²SCAN single point with force-theorem magnetic anisotropy, stopped by an error (16 atoms, 75 k-points, spin-polarised): 49 s on 16 vCPUs (AMD EPYC)."]}}